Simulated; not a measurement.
{"formula": "Hg(OH)F", "space_group": "P2_12_12_1", "property": "band gap under pressure", "method": {"name": "r²SCAN, from cells of slightly less and more volume with the shape and atoms relaxed, at 0 K", "program": "dft", "known_error": "In our tests of r²SCAN on nine mostly stiff crystals without moments, the gap's dE/d ln V was on average 1.0 eV from the measured one and its dE/dP 7 meV per GPa, though a soft crystal's error per GPa can be many times that."}, "notes": ["The slopes leave out spin–orbit coupling, which can change them.", "The remaining notes are on the crystal's structure and ground state.", "The gap in r²SCAN is typically 20 to 30% too narrow, by our tests."], "values": {"gap_slope_with_pressure_meV_per_GPa": -85.5, "gap_slope_with_log_volume_eV": 3.63, "least_direct_gap_slope_with_log_volume_eV": 2.18, "hydrostatic_bulk_modulus_GPa": 42.4}, "structure": {"cell": {"a": 4.945, "b": 5.969, "c": 6.921}, "sites": [["Hg", "4a", 0.2463, 0.0039, 0.1386], ["O", "4a", 0.0361, 0.9023, 0.3891], ["H", "4a", 0.1397, 0.4893, 0.1081], ["F", "4a", 0.0957, 0.392, 0.6109]], "relaxed_in": "r²SCAN", "starting_structure": "a measured one from the Crystallography Open Database"}, "ground_state": {"method": "r²SCAN", "program": "dft", "energy_above_hull_meV_per_atom": 0, "band_gap_eV": 1.72, "band_gap_with_spin_orbit_eV": 1.62, "magnetic_order": "none"}, "notes_on_the_results": {"notes": ["With 2% less and more volume (steps of 0.02 in ln V), and the shape and atoms relaxed, the pressure changes by +0.92 and −0.77 GPa, which is a bulk modulus of 42.4 GPa. Each 1% of volume changes a by 0.21%, b by 0.65% and c by 0.13%.", "The r²SCAN gap changes by −72 meV when squeezed and by +73 meV when stretched, so dE/d ln V is 3.63 eV and dE/dP is −85.5 meV per GPa.", "The least direct gap changes by −43 meV when squeezed and by +45 meV when stretched, so its dE/d ln V is 2.18 eV and its dE/dP is −51.3 meV per GPa."]}, "run_times": {"this_property": ["r²SCAN relaxation in a fixed cell, 8 runs (16 atoms, 180 k-points): from 10 s (2 steps) to 27 s (6 steps) on 16 vCPUs (AMD EPYC), summing to 2.5 min.", "r²SCAN single point with band energies, 3 runs (16 atoms, 48 k-points, bands at 43 k-points): 18 to 21 s each on 4 vCPUs (AMD EPYC), summing to 59 s.", "Together these used 44 vCPU-minutes."]}}